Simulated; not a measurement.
{"series": "A radical takes an atom from the surface (the etchant: I; the atom's end groups: H; the atom's bonds to the solid: 3; the kind of bond: an end group's)", "what_changes": "the surface and its site", "about": "These values are gathered from the members' own records, and the series may have further members that aren't given here. A pair of members is compared in the methods that have both. The methods disagree on it if two put it in opposite orders, each by more than any stated margin, and it's otherwise too close to tell if one is within that margin. Signs are counted likewise. A percentage is null where the mean size is within the margin. Agreement between methods doesn't show that they're right.", "quantities": [{"quantity": "the largest rise on the whole way from the reactants to the products, any desorption included, in eV", "methods_and_checks": ["Plane-wave PAW DFT on slabs in the DFT code, with no zero-point terms. A learned potential proposed the structures, r²SCAN+rVV10 converged them, and any other method is a single point on those. For five abstractions of H from silanes and germane by H or Br atoms in the gas, whose measured activation energies are 0.03 to 0.22 eV, r²SCAN+rVV10 and HSE06-D3(BJ) gave no barrier, and CCSD(T) on r²SCAN+rVV10's paths was 67% too low, so all missed our mark. RPBE has no dispersion term, so can put a state that dispersion binds, as it does a large adsorbed molecule, far too high. The methods' agreement is therefore also counted without it. A value “on a cluster” is a hybrid's on the slab, corrected to the named method on a cluster that is cut from it, and so isn't independent of that hybrid's."], "members": [{"member": "4H-SiC(000-1), with one H on each top C atom; site 1; (*Si)₃CH; bond to H", "note": "No saddle was found. Its own record lists a doubt. It rests on a state in which the gas has taken part of an electron from the slab with no covalent bond, which semilocal DFT probably puts too low.", "r²SCAN+rVV10": 1.66, "HSE06-D3(BJ)": 1.61, "rev-vdW-DF2": 1.77, "RPBE": 1.43}, {"member": "Si₀.₅Ge₀.₅(100)-(2×1), with one H on each dimer atom; site 1; (*Ge)₂(*SiH)GeH; bond to H", "note": "No saddle was found. Its own record lists a doubt.", "r²SCAN+rVV10": 0.41, "HSE06-D3(BJ)": 0.44, "rev-vdW-DF2": 0.38, "RPBE": 0.07, "ωB97M-V on a cluster": 0.26}, {"member": "diamond(100)-(2×1), with one H on each dimer atom; site 1; (*C)₂(*CH)CH; bond to H", "note": "No saddle was found. Its own record lists a doubt. It rests on a state in which the gas has taken part of an electron from the slab with no covalent bond, which semilocal DFT probably puts too low.", "r²SCAN+rVV10": 1.73, "CCSD(T) on a cluster": 1.76, "HSE06-D3(BJ)": 1.72, "rev-vdW-DF2": 1.81, "RPBE": 1.42, "ωB97M-V on a cluster": 1.85}, {"member": "diamond(111), with one H on each top C atom; site 1; (*C)₃CH; bond to H", "note": "No saddle was found. Its own record lists a doubt. It rests on a state in which the gas has taken part of an electron from the slab with no covalent bond, which semilocal DFT probably puts too low.", "r²SCAN+rVV10": 1.75, "HSE06-D3(BJ)": 1.62, "rev-vdW-DF2": 1.81, "RPBE": 1.42}], "agreement": {"margin": 0.03, "all methods but RPBE and ωB97M-V on a cluster and CCSD(T) on a cluster": {"on_each_member's_sign": {"agree": 4, "disagree": 0}, "on_each_pair's_order": {"agree": 4, "disagree": 0, "too_close_to_tell": 2}}, "all methods": {"on_each_member's_sign": {"agree": 4, "disagree": 0}, "on_each_pair's_order": {"agree": 3, "disagree": 0, "too_close_to_tell": 3}}, "HSE06-D3(BJ) against r²SCAN+rVV10": {"on_each_member's_sign": {"agree": 4, "disagree": 0}, "on_each_pair's_order": {"agree": 4, "disagree": 0, "too_close_to_tell": 2}, "mean_difference": -0.04, "mean_absolute_difference_as_percent_of_the_mean_size": 4.0, "mean_absolute_difference_in_changes_between_members_as_percent_of_their_mean_size": 12.7}, "rev-vdW-DF2 against r²SCAN+rVV10": {"on_each_member's_sign": {"agree": 4, "disagree": 0}, "on_each_pair's_order": {"agree": 5, "disagree": 0, "too_close_to_tell": 1}, "mean_difference": 0.055, "mean_absolute_difference_as_percent_of_the_mean_size": 5.0, "mean_absolute_difference_in_changes_between_members_as_percent_of_their_mean_size": 10.8}, "RPBE against r²SCAN+rVV10": {"on_each_member's_sign": {"agree": 4, "disagree": 0}, "on_each_pair's_order": {"agree": 3, "disagree": 0, "too_close_to_tell": 3}, "mean_difference": -0.302, "mean_absolute_difference_as_percent_of_the_mean_size": 21.8, "mean_absolute_difference_in_changes_between_members_as_percent_of_their_mean_size": 8.6}, "ωB97M-V on a cluster against r²SCAN+rVV10": {"on_each_member's_sign": {"agree": 2, "disagree": 0}, "on_each_pair's_order": {"agree": 1, "disagree": 0}, "mean_difference": -0.015, "mean_absolute_difference_as_percent_of_the_mean_size": 12.6, "mean_absolute_difference_in_changes_between_members_as_percent_of_their_mean_size": 20.5}}}, {"quantity": "the adsorption energy, in eV", "methods_and_checks": ["Plane-wave PAW DFT on slabs in the DFT code, with no zero-point terms. A learned potential proposed the structures, r²SCAN+rVV10 converged them, and any other method is a single point on those. For five abstractions of H from silanes and germane by H or Br atoms in the gas, whose measured activation energies are 0.03 to 0.22 eV, r²SCAN+rVV10 and HSE06-D3(BJ) gave no barrier, and CCSD(T) on r²SCAN+rVV10's paths was 67% too low, so all missed our mark. RPBE has no dispersion term, so can put a state that dispersion binds, as it does a large adsorbed molecule, far too high. The methods' agreement is therefore also counted without it. A value “on a cluster” is a hybrid's on the slab, corrected to the named method on a cluster that is cut from it, and so isn't independent of that hybrid's."], "members": [{"member": "4H-SiC(000-1), with one H on each top C atom; site 1; (*Si)₃CH; bond to H", "note": "Its own record lists a doubt. It rests on a state in which the gas has taken part of an electron from the slab with no covalent bond, which semilocal DFT probably puts too low.", "r²SCAN+rVV10": -0.69, "HSE06-D3(BJ)": -0.54, "rev-vdW-DF2": -0.82, "RPBE": -0.5}, {"member": "Si₀.₅Ge₀.₅(100)-(2×1), with one H on each dimer atom; site 1; (*Ge)₂(*SiH)GeH; bond to H", "note": "Its own record lists a doubt.", "r²SCAN+rVV10": -0.64, "HSE06-D3(BJ)": -0.68, "rev-vdW-DF2": -0.74, "RPBE": -0.41, "ωB97M-V on a cluster": -0.35}, {"member": "diamond(100)-(2×1), with one H on each dimer atom; site 1; (*C)₂(*CH)CH; bond to H", "note": "Its own record lists a doubt. It rests on a state in which the gas has taken part of an electron from the slab with no covalent bond, which semilocal DFT probably puts too low.", "r²SCAN+rVV10": -0.58, "CCSD(T) on a cluster": -0.36, "HSE06-D3(BJ)": -0.46, "rev-vdW-DF2": -0.62, "RPBE": -0.3, "ωB97M-V on a cluster": -0.38}, {"member": "diamond(111), with one H on each top C atom; site 1; (*C)₃CH; bond to H", "note": "Its own record lists a doubt. It rests on a state in which the gas has taken part of an electron from the slab with no covalent bond, which semilocal DFT probably puts too low.", "r²SCAN+rVV10": -0.78, "HSE06-D3(BJ)": -0.54, "rev-vdW-DF2": -0.81, "RPBE": -0.52}], "agreement": {"margin": 0.03, "all methods but RPBE and ωB97M-V on a cluster and CCSD(T) on a cluster": {"on_each_member's_sign": {"agree": 4, "disagree": 0}, "on_each_pair's_order": {"agree": 3, "disagree": 2, "too_close_to_tell": 1}}, "all methods": {"on_each_member's_sign": {"agree": 4, "disagree": 0}, "on_each_pair's_order": {"agree": 2, "disagree": 2, "too_close_to_tell": 2}}, "HSE06-D3(BJ) against r²SCAN+rVV10": {"on_each_member's_sign": {"agree": 4, "disagree": 0}, "on_each_pair's_order": {"agree": 3, "disagree": 2, "too_close_to_tell": 1}, "mean_difference": 0.117, "mean_absolute_difference_as_percent_of_the_mean_size": 20.4, "mean_absolute_difference_in_changes_between_members_as_percent_of_their_mean_size": 133.8}, "rev-vdW-DF2 against r²SCAN+rVV10": {"on_each_member's_sign": {"agree": 4, "disagree": 0}, "on_each_pair's_order": {"agree": 5, "disagree": 0, "too_close_to_tell": 1}, "mean_difference": -0.075, "mean_absolute_difference_as_percent_of_the_mean_size": 11.2, "mean_absolute_difference_in_changes_between_members_as_percent_of_their_mean_size": 55.4}, "RPBE against r²SCAN+rVV10": {"on_each_member's_sign": {"agree": 4, "disagree": 0}, "on_each_pair's_order": {"agree": 5, "disagree": 0, "too_close_to_tell": 1}, "mean_difference": 0.24, "mean_absolute_difference_as_percent_of_the_mean_size": 35.7, "mean_absolute_difference_in_changes_between_members_as_percent_of_their_mean_size": 46.2}, "ωB97M-V on a cluster against r²SCAN+rVV10": {"on_each_member's_sign": {"agree": 2, "disagree": 0}, "on_each_pair's_order": {"agree": 0, "disagree": 0, "too_close_to_tell": 1}, "mean_difference": 0.245, "mean_absolute_difference_as_percent_of_the_mean_size": 40.2, "mean_absolute_difference_in_changes_between_members_as_percent_of_their_mean_size": 150.0}}}, {"quantity": "the reaction energy, in eV", "methods_and_checks": ["Plane-wave PAW DFT on slabs in the DFT code, with no zero-point terms. A learned potential proposed the structures, r²SCAN+rVV10 converged them, and any other method is a single point on those. For five abstractions of H from silanes and germane by H or Br atoms in the gas, whose measured activation energies are 0.03 to 0.22 eV, r²SCAN+rVV10 and HSE06-D3(BJ) gave no barrier, and CCSD(T) on r²SCAN+rVV10's paths was 67% too low, so all missed our mark. RPBE has no dispersion term, so can put a state that dispersion binds, as it does a large adsorbed molecule, far too high. The methods' agreement is therefore also counted without it. A value “on a cluster” is a hybrid's on the slab, corrected to the named method on a cluster that is cut from it, and so isn't independent of that hybrid's."], "members": [{"member": "4H-SiC(000-1), with one H on each top C atom; site 1; (*Si)₃CH; bond to H", "note": "Its own record lists a doubt.", "r²SCAN+rVV10": 0.97, "CCSD(T) on a cluster": 1.16, "HSE06-D3(BJ)": 1.07, "rev-vdW-DF2": 0.96, "RPBE": 0.93, "ωB97M-V on a cluster": 1.24}, {"member": "Si₀.₅Ge₀.₅(100)-(2×1), with one H on each dimer atom; site 1; (*Ge)₂(*SiH)GeH; bond to H", "note": "Its own record lists a doubt.", "r²SCAN+rVV10": -0.23, "HSE06-D3(BJ)": -0.24, "rev-vdW-DF2": -0.36, "RPBE": -0.34, "ωB97M-V on a cluster": -0.08}, {"member": "diamond(100)-(2×1), with one H on each dimer atom; site 1; (*C)₂(*CH)CH; bond to H", "note": "Its own record lists a doubt.", "r²SCAN+rVV10": 1.15, "CCSD(T) on a cluster": 1.4, "HSE06-D3(BJ)": 1.26, "rev-vdW-DF2": 1.19, "RPBE": 1.12, "ωB97M-V on a cluster": 1.47}, {"member": "diamond(111), with one H on each top C atom; site 1; (*C)₃CH; bond to H", "note": "Its own record lists a doubt.", "r²SCAN+rVV10": 0.97, "CCSD(T) on a cluster": 1.23, "HSE06-D3(BJ)": 1.07, "rev-vdW-DF2": 1.0, "RPBE": 0.9, "ωB97M-V on a cluster": 1.28}], "agreement": {"margin": 0.03, "all methods but CCSD(T) on a cluster and RPBE and ωB97M-V on a cluster": {"on_each_member's_sign": {"agree": 4, "disagree": 0}, "on_each_pair's_order": {"agree": 5, "disagree": 0, "too_close_to_tell": 1}}, "all methods": {"on_each_member's_sign": {"agree": 4, "disagree": 0}, "on_each_pair's_order": {"agree": 5, "disagree": 0, "too_close_to_tell": 1}}, "HSE06-D3(BJ) against r²SCAN+rVV10": {"on_each_member's_sign": {"agree": 4, "disagree": 0}, "on_each_pair's_order": {"agree": 5, "disagree": 0, "too_close_to_tell": 1}, "mean_difference": 0.075, "mean_absolute_difference_as_percent_of_the_mean_size": 9.6, "mean_absolute_difference_in_changes_between_members_as_percent_of_their_mean_size": 8.7}, "rev-vdW-DF2 against r²SCAN+rVV10": {"on_each_member's_sign": {"agree": 4, "disagree": 0}, "on_each_pair's_order": {"agree": 5, "disagree": 0, "too_close_to_tell": 1}, "mean_difference": -0.0175, "mean_absolute_difference_as_percent_of_the_mean_size": 6.3, "mean_absolute_difference_in_changes_between_members_as_percent_of_their_mean_size": 13.3}, "RPBE against r²SCAN+rVV10": {"on_each_member's_sign": {"agree": 4, "disagree": 0}, "on_each_pair's_order": {"agree": 5, "disagree": 0, "too_close_to_tell": 1}, "mean_difference": -0.0625, "mean_absolute_difference_as_percent_of_the_mean_size": 7.5, "mean_absolute_difference_in_changes_between_members_as_percent_of_their_mean_size": 6.5}, "ωB97M-V on a cluster against r²SCAN+rVV10": {"on_each_member's_sign": {"agree": 4, "disagree": 0}, "on_each_pair's_order": {"agree": 5, "disagree": 0, "too_close_to_tell": 1}, "mean_difference": 0.263, "mean_absolute_difference_as_percent_of_the_mean_size": 31.6, "mean_absolute_difference_in_changes_between_members_as_percent_of_their_mean_size": 13.3}, "CCSD(T) on a cluster against r²SCAN+rVV10": {"on_each_member's_sign": {"agree": 3, "disagree": 0}, "on_each_pair's_order": {"agree": 2, "disagree": 0, "too_close_to_tell": 1}, "mean_difference": 0.233, "mean_absolute_difference_as_percent_of_the_mean_size": 22.7, "mean_absolute_difference_in_changes_between_members_as_percent_of_their_mean_size": 38.9}}}]}